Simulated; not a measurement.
{"reaction": "SnH2Cl2 → SnHCl2 + H", "what": "Loss of H from dichlorodihydridotin as a radical, in the gas", "about": "Each species is calculated as one uncharged molecule in vacuum, in its lowest form found, whatever its form in a real solid, liquid or vapour. Molecules are chosen to fill series, and some have never been made.", "series": ["Loss of H from MH2Cl2 as a radical, in the gas", "Loss of X from SnCl2X2 as a radical, in the gas", "Loss of H from SnH2Z2 as a radical, in the gas", "Loss of H from SnHₙCl₄₋ₙ as a radical, in the gas"], "method": {"program": "The DFT code, in Gaussian basis sets, with all electrons and scalar relativity (X2C).", "structures": "Shapes, conformers and spins were searched with the learned potential OrbMol-v2. The lowest few of each spin were then relaxed in PBE0-D3(BJ), which also gave the harmonic vibrations. That used x2c-TZVPPall on C and H, and the energies' basis on other atoms.", "energies": "Single points on those structures, each with a search for lower electronic states, in x2c-TZVPPall (quadruple zeta from K on) with added diffuse functions, and with no counterpoise correction. Open shells are unrestricted, and so is a singlet where that lowers it. Each species has the spin that is lowest in ωB97M-V, which is the main method. ωB97M(2) is a double hybrid.", "CCSD(T)": "On restricted Hartree–Fock orbitals, in x2c-TZVPPall, plus MP2's change on going to x2c-QZVPPall with added diffuse functions. Hf to Hg instead have cc-pwCVTZ-PP and cc-pwCVQZ-PP, with core potentials. The valence is correlated, with any shells just under it, and the rest is frozen. It isn't extrapolated to a complete basis.", "thermal_terms": "An ideal gas at 1 bar, of rigid rotors with PBE0-D3(BJ)'s unscaled harmonic vibrations. The entropy of modes under about 100 cm⁻¹ is damped by Grimme's formula. Only one conformer counts, so entropies and free energies of floppy molecules are rough. All the methods share these terms, and the spin–orbit shift.", "charges_and_bond_orders": "Intrinsic charges and spin populations come from the DFT code's own form of intrinsic atomic orbitals, and bond orders are Wiberg–Mayer indices in similar orbitals.", "spin_orbit_coupling": "Its shift is that of self-consistent two-component PBE0, in a triple-zeta basis with spin–orbit core potentials on heavy atoms. A light degenerate radical has its first-order lowering instead, and a free F, Cl or Br atom has its hydride's shift plus that lowering (an atom's from the DFT code's built-in PBE atom)."}, "check_against_measurements": "On 36 measured main-group bond enthalpies (nearly all to H, halogens or alkyls, and none of them to Ga or In), ωB97M-V is off by a mean of 10 kJ/mol (3.1%), and passes the marks that were set beforehand. Its changes between like molecules are 18% off, and 40 of the 40 clear ones have the right sign. The other methods' mean errors are PBE0-D3(BJ) 4.7% on 39, r²SCAN-D4 5.4% on 39, ωB97M(2) 3.3%, CCSD(T) 3.3% on 38. Cases that the two ωB97M functionals were probably fitted to don't count for those.", "check_of_the_search": "Of 139 random reactions that were searched again, with 2.5 times the effort and other random starts, 0 of 263 species and 2 of 32 saddles came out over 4 kJ/mol lower. The largest fall in a barrier was 41 kJ/mol (13%). The reaction enthalpies moved by a mean of 0.1 kJ/mol (0.04%). That leaves out 1 whose repeat hadn't ended.", "products_less_reactants": {"enthalpy_at_298_K_kJ_per_mol": {"ωB97M-V": 300.6, "PBE0-D3(BJ)": 287.2, "r²SCAN-D4": 285.5, "ωB97M(2)": 304.3, "CCSD(T)": 305.1}, "agreement": "The 5 values agree on its sign. They span 20 kJ/mol, or 7% of ωB97M-V's.", "its_parts_kJ_per_mol": {"ωB97M-V electronic energy": 316.2, "spin–orbit shift": -0.1, "PBE0-D3(BJ) zero-point energy": -21.0, "heating to 298 K": 5.5}, "PBE0-D3(BJ)_entropy_at_298_K_J_per_mol_K": 123, "ωB97M-V_Gibbs_energy_at_1_bar_kJ_per_mol": {"298 K": 264, "500 K": 238, "700 K": 213}, "D3(BJ)_dispersion's_part_of_PBE0's_value_kJ_per_mol": 1.4}, "the_broken_bond_in_PBE0-D3(BJ)": {"ligand": "H", "distances_Å": {"Sn–H": 1.697}, "bond_order": 0.9, "relaxed_force_constant_N_per_m": 231, "ligand's_intrinsic_charge_e": -0.13, "ligand's_Bader_charge_e": -0.29, "electronic_energy_to_part_the_unrelaxed_fragments_kJ_per_mol": 303, "their_relaxation_afterwards_kJ_per_mol": {"the rest": -2, "the ligand": 0}}, "ceilings_on_the_rate": {"method": "A rough ceiling, as no path was searched: the equilibrium constant, times the rate at which the two products would rejoin if every collision of hard spheres 5 Å across did so, and at most kT/h. A barrier to rejoining, a change of spin or the need to line up makes the real rate lower, perhaps by powers of ten. It's the forward rate alone, in the high-pressure limit, so a small molecule at a reactor's pressure can be far slower, and a surface far faster. The rates aren't checked against measurements, and an error of 10 kJ/mol changes one 8-fold at 300 °C. The methods share their entropies, whose error can be tenfold too, and isn't in the spread.", "200 °C": {"log10_of_the_rate_per_s": {"ωB97M-V": -16.1, "PBE0-D3(BJ)": -14.6, "r²SCAN-D4": -14.4, "ωB97M(2)": -16.5, "CCSD(T)": -16.6}, "spread_across_methods_in_powers_of_ten": 2.2, "in_ωB97M-V": {"set_by": "the products' parting", "ΔH_kJ_per_mol": 302, "log10_of_the_prefactor_of_exp(−ΔH/RT)_per_s": 17.3}}, "300 °C": {"log10_of_the_rate_per_s": {"ωB97M-V": -10.3, "PBE0-D3(BJ)": -9.1, "r²SCAN-D4": -9.0, "ωB97M(2)": -10.7, "CCSD(T)": -10.7}, "spread_across_methods_in_powers_of_ten": 1.8, "in_ωB97M-V": {"set_by": "the products' parting", "ΔH_kJ_per_mol": 303, "log10_of_the_prefactor_of_exp(−ΔH/RT)_per_s": 17.3}}, "400 °C": {"log10_of_the_rate_per_s": {"ωB97M-V": -6.3, "PBE0-D3(BJ)": -5.2, "r²SCAN-D4": -5.1, "ωB97M(2)": -6.5, "CCSD(T)": -6.6}, "spread_across_methods_in_powers_of_ten": 1.5, "in_ωB97M-V": {"set_by": "the products' parting", "ΔH_kJ_per_mol": 304, "log10_of_the_prefactor_of_exp(−ΔH/RT)_per_s": 17.3}}}, "species": [{"species": "SnH2Cl2", "name": "dichlorodihydridotin", "formula": "H2Cl2Sn", "spin": "singlet", "starts_relaxed": {"by the learned potential": 16, "by DFT, until clearly higher": 3}, "in_PBE0-D3(BJ)": {"bonds_to_the_centre": [{"ligand": "H", "count": 2, "distances_Å": {"Sn–H": 1.697}, "bond_order": 0.9, "relaxed_force_constant_N_per_m": 231, "ligand's_intrinsic_charge_e": -0.13}, {"ligand": "Cl", "count": 2, "distances_Å": {"Sn–Cl": 2.318}, "bond_order": 0.84, "relaxed_force_constant_N_per_m": 230, "ligand's_intrinsic_charge_e": -0.38}], "angles_degrees": {"Cl–Sn–Cl": [106], "Cl–Sn–H": [108], "H–Sn–H": [119]}, "centre's_charge_e": {"intrinsic": 1.02, "Bader": 1.75}, "dipole_moment_D": 2.59, "highest_filled_level_eV": -8.96, "orbital_gap_eV": 7.49, "zero_point_energy_kJ_per_mol": 42.3, "entropy_at_298_K_J_per_mol_K": 314, "strongest_harmonic_infrared_bands_[cm⁻¹,km/mol]": [[379, 119], [634, 116], [668, 89], [1979, 59], [1993, 100]], "atoms_Å": "Sn 0.000 0.000 0.000; H 1.155 -1.036 -0.686; H 0.390 1.640 0.197; Cl -0.560 -0.852 2.082; Cl -1.919 -0.124 -1.296"}}, {"species": "SnHCl2", "name": "dichlorohydridotin", "formula": "HCl2Sn", "spin": "doublet", "⟨S²⟩_in_ωB97M-V": 0.754, "starts_relaxed": {"by the learned potential": 16, "by DFT, until clearly higher": 3}, "in_PBE0-D3(BJ)": {"bonds_to_the_centre": [{"ligand": "H", "count": 1, "distances_Å": {"Sn–H": 1.738}, "bond_order": 0.88, "relaxed_force_constant_N_per_m": 183, "ligand's_intrinsic_charge_e": -0.11}, {"ligand": "Cl", "count": 2, "distances_Å": {"Sn–Cl": 2.337}, "bond_order": 0.9, "relaxed_force_constant_N_per_m": 210, "ligand's_intrinsic_charge_e": -0.36}], "angles_degrees": {"Cl–Sn–Cl": [106], "Cl–Sn–H": [107]}, "centre's_charge_e": {"intrinsic": 0.84, "Bader": 1.4}, "centre's_intrinsic_spin_population": 0.66, "dipole_moment_D": 2.58, "highest_filled_level_eV": -7.2, "orbital_gap_eV": 2.87, "zero_point_energy_kJ_per_mol": 21.3, "entropy_at_298_K_J_per_mol_K": 323, "strongest_harmonic_infrared_bands_[cm⁻¹,km/mol]": [[106, 3], [363, 111], [473, 19], [495, 30], [1764, 92]], "atoms_Å": "Sn 0.000 0.000 0.000; H -1.076 0.953 0.977; Cl 0.119 1.046 -2.087; Cl 2.129 0.218 0.940"}}, {"species": "H", "name": "hydrogen atom", "formula": "H", "smiles": "[H]", "spin": "doublet", "⟨S²⟩_in_ωB97M-V": 0.75}], "run_times": ["search over shapes, conformers and spins, with the learned potential OrbMol-v2, 2 runs (4 to 5 atoms): 11 to 25 s each on 4 vCPUs (AMD EPYC).", "PBE0-D3(BJ) relaxations and vibrations, in the DFT code, 3 runs (1 to 5 atoms): 4 to 145 s each on 4 vCPUs (AMD EPYC, Intel Xeon).", "single points in four functionals, with PBE0's charges and bond orders, in the DFT code, 3 runs (1 to 5 atoms): 7 to 47 s each on 4 vCPUs (AMD EPYC, Intel Xeon).", "PBE0 single points without and with spin–orbit coupling, in the DFT code, 3 runs (1 to 5 atoms): 3 to 26 s each on 4 vCPUs (AMD EPYC).", "CCSD(T) in a triple-zeta basis, and MP2 in a quadruple-zeta one, in the DFT code, 2 runs (4 to 5 atoms): 16 to 30 s each on 8 vCPUs (AMD EPYC).", "CCSD(T) in a triple-zeta basis, and MP2 in a quadruple-zeta one, in the DFT code (1 atoms): 2 s on 4 vCPUs (AMD EPYC).", "PBE0-D3(BJ) single points of the two unrelaxed fragments, in the DFT code (4 atoms): 7 s on 4 vCPUs (AMD EPYC)."]}